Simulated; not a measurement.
{"material": "amorphous SiO₂/largely crystalline HfO₂ with an oxide layer of 75% Zr and 25% Gd", "family": "dipole layers between amorphous silica and largely crystalline hafnia", "design": {"dopant": "Gd", "codopant": "Zr", "share": 75}, "added_cations_1e14_per_cm2": {"Gd": 1.81, "Zr": 5.44}, "method": "Learned potentials made this structure. NEP89 quenched the two films, and PET-MAD relaxed them, and then, with every mass set to 25 u, melted the middle of the stack at 5000 K, held it at 3200 K for 4.5 ps, cooled it to 1400 K in 9 ps and then to 100 K, and relaxed it. r²SCAN in VASP at 420 eV (PAW, Γ point, dipole correction) then relaxed it for up to 12 steps, towards 0.12 eV/Å. Atoms tagged 0 stayed where the potentials put them, and those tagged 2 moved as one body. A threshold shift is the vacuum step of a blank, which is the same stack with a layer of HfO₂, less this stack's. The learned potential is poor for open 4f shells, so it melted Y in place of Gd, and only the DFT relaxation tells the two apart. There Gd is trivalent, with its 4f electrons held in the core, so their levels are left out of the gap. Our DFT code has no PAW file of Eu, Gd or Yb with 4f in the core, so VASP calculated these cells. The undoped ones are our DFT code's.", "check_against_measurements": "This method missed its check: for six elements, differences between mean shifts were 0.32 V off, where 0.25 was allowed and predicting no change gives 0.44. That supports a large change's direction, and not its size. The other quantities are unchecked. Measured with Gd alone, in other stacks: about −0.35 V from a cap of unknown dose, though +0.11 V without the gate's silicon overlayer (Caraveo-Frescas et al., Applied Physics Letters, 2012). No measured shift was compared for Zr.", "limits": "There is no silicon channel, gate metal or fixed charge, and the layer was put at the interface by hand. The potentials have no explicit long-range electrostatics. PET-MAD's energies favour large dipoles more than r²SCAN's do, so it probably exaggerates differences between layers. The slab's free faces can set its gap. The melt's height is fixed by an assumed volume for each oxide, which the added thickness mostly repeats.", "note": "This is one small glass. Its step scatters from glass to glass by 0.6 to 1.2 V, depending on the layer, so only the mean of many is a prediction. A state's shares are of its weight inside VASP's PAW spheres, and another division would give other shares.", "zero_of_the_shifts": "The blank only adds HfO₂ to HfO₂, which should shift nothing, yet its vacuum step lies 0.26 ± 0.05 V from that of the stack with no layer, for an unknown cause. So the zero of these shifts is unsure by about that much, and those from the blank were mostly more negative than the measured ones. This layer's mean shift is negative from the blank and positive from the stack with no layer, so the calculation doesn't show which way it moves a threshold.", "threshold_shift_of_all_cells_V": {"mean": -0.094, "standard_error": 0.072, "cells": 128, "mean_from_the_stack_with_no_layer": 0.171}, "r2SCAN": {"vacuum_step_hafnia_less_silica_eV": -1.39, "slab_gap_eV": 4.343, "highest_filled_state_shares": {"Si": 0.0, "O": 0.95, "Hf": 0.03, "Zr": 0.01, "Gd": 0.01}, "lowest_empty_state_shares": {"Si": 0.0, "O": 0.15, "Hf": 0.7, "Zr": 0.14, "Gd": 0.02}, "threshold_shift_V": -0.476, "largest_force_left_eV_per_angstrom": 0.104, "dopants": {"Gd": {"effective_coordination_number": 5.08, "oxygen_bond_angstrom": 2.315, "share_of_its_oxygens_on_Si": 0.78, "share_of_its_oxygens_on_Hf": 0.11}, "Zr": {"effective_coordination_number": 5.59, "oxygen_bond_angstrom": 2.111, "share_of_its_oxygens_on_Si": 0.42, "share_of_its_oxygens_on_Hf": 0.5}}, "Si_O_Si_bridges": 41, "oxygens_on_one_Si": 15, "O_O_bonds": 0}, "structure_from_the_learned_potentials": {"cell_angstrom": [10.5, 10.5, 29.0], "elements": "Si O O O O Si O Si O O O O O O O O Si O O O O Si Si O Si Si Si Si O O O O O O O O O Si O O O Si Si O O O Si O Si Si Si Si O O Si O O O O O O O Si Si O O Si Si O Si O O O O O O O Hf O O O O O O Hf Hf Hf Hf Hf Hf Hf O O Hf Hf Hf Hf Hf Hf Hf Hf Hf Hf O O O O O Hf O O O Hf O O Hf O O O O O O O O O O O O O Hf O O Hf O O O O O Hf O O O O O Zr O O Gd Zr O O O O O O Zr O Zr Zr O Gd O O Zr O O O", "tags": "00000110011001011111111110001000100000011011111001110100100101001111111022111212111212111222212111111221221221112122111222122212221122221112211211111111111111111111111", "positions_angstrom": [[9.438, 1.567, 7.276], [3.667, 6.087, 7.435], [10.252, 8.343, 5.655], [7.912, 2.169, 7.429], [0.241, 3.894, 8.557], [9.474, 8.146, 12.45], [3.57, 4.553, 10.954], [0.986, 3.529, 7.184], [6.335, 0.138, 7.19], [5.464, 4.942, 12.65], [5.829, 9.441, 10.3], [3.45, 8.221, 8.959], [4.907, 9.695, 5.298], [1.836, 2.506, 10.131], [9.073, 8.654, 8.155], [5.152, 5.406, 15.127], [2.016, 4.0, 10.85], [7.822, 0.642, 11.069], [1.214, 3.75, 12.242], [5.213, 7.197, 11.781], [0.072, 7.139, 13.206], [4.247, 5.719, 11.913], [9.219, 0.626, 11.913], [2.096, 5.568, 15.466], [10.229, 5.014, 9.656], [6.342, 1.71, 7.546], [2.511, 9.424, 8.368], [1.383, 8.343, 5.859], [8.108, 7.334, 12.918], [2.467, 2.821, 7.306], [5.47, 8.047, 7.239], [5.261, 2.635, 6.729], [6.502, 2.706, 13.864], [9.355, 0.16, 6.495], [1.267, 4.969, 6.51], [10.402, 2.577, 6.42], [9.43, 6.233, 8.895], [3.481, 10.419, 5.71], [10.253, 1.352, 8.67], [1.897, 10.428, 9.444], [5.389, 6.666, 9.444], [2.72, 5.62, 6.189], [1.785, 0.143, 14.191], [9.325, 4.637, 10.94], [6.044, 1.506, 9.215], [9.785, 8.683, 16.439], [0.436, 2.69, 13.203], [7.583, 8.795, 5.91], [6.082, 9.27, 6.375], [6.235, 0.553, 10.565], [6.002, 7.824, 10.461], [9.006, 7.684, 9.477], [2.229, 6.995, 5.425], [0.066, 0.623, 11.031], [9.071, 9.065, 6.566], [2.196, 9.582, 5.14], [0.641, 0.166, 15.33], [1.453, 8.596, 7.465], [3.56, 4.339, 5.522], [7.549, 7.592, 10.156], [3.37, 10.364, 7.351], [9.856, 8.087, 10.823], [4.518, 7.212, 8.248], [3.714, 2.834, 6.209], [10.466, 3.79, 14.326], [9.488, 2.007, 12.782], [0.612, 9.594, 16.544], [5.711, 4.136, 14.072], [4.226, 3.27, 14.413], [0.915, 1.175, 9.793], [5.306, 0.976, 11.831], [3.457, 1.497, 5.279], [0.482, 9.847, 21.833], [3.986, 2.073, 22.042], [0.414, 8.081, 18.598], [2.217, 0.674, 19.865], [4.037, 8.693, 18.076], [7.485, 0.601, 23.422], [5.644, 3.433, 20.17], [7.481, 9.847, 21.835], [9.136, 3.112, 16.582], [5.741, 6.005, 19.866], [2.239, 3.413, 20.145], [5.733, 7.008, 23.853], [7.514, 4.969, 19.799], [3.984, 0.599, 23.421], [9.066, 2.227, 18.507], [7.543, 9.987, 19.683], [2.29, 7.326, 18.411], [2.233, 8.438, 22.318], [9.234, 3.191, 22.338], [9.232, 4.565, 23.807], [2.234, 1.751, 23.857], [9.206, 7.227, 17.731], [5.734, 8.438, 22.318], [0.451, 9.796, 19.742], [2.294, 2.098, 18.428], [5.723, 2.177, 18.478], [5.785, 7.438, 18.294], [4.005, 4.852, 19.755], [4.007, 10.081, 19.688], [7.482, 5.857, 23.432], [3.983, 5.858, 23.432], [5.719, 8.677, 20.067], [9.232, 7.007, 23.853], [5.732, 9.812, 23.785], [5.741, 10.375, 14.939], [2.231, 4.565, 23.806], [5.734, 3.19, 22.338], [5.792, 3.357, 16.632], [0.959, 5.676, 17.879], [4.038, 0.915, 17.969], [0.483, 5.857, 23.431], [9.34, 5.754, 16.273], [3.981, 4.598, 21.853], [0.484, 0.601, 23.421], [9.382, 0.673, 19.738], [0.454, 3.157, 18.336], [7.606, 8.454, 18.306], [0.482, 4.599, 21.851], [5.733, 4.566, 23.806], [7.484, 4.6, 21.852], [2.357, 8.643, 20.094], [0.484, 2.076, 22.042], [9.236, 9.81, 23.786], [2.232, 7.007, 23.851], [7.475, 3.498, 18.46], [3.983, 7.321, 22.036], [0.482, 7.321, 22.034], [9.234, 8.436, 22.318], [0.749, 0.154, 17.822], [9.28, 5.938, 19.484], [2.235, 3.19, 22.338], [9.234, 1.75, 23.86], [7.483, 7.32, 22.035], [7.485, 2.075, 22.043], [3.883, 3.452, 18.26], [9.241, 3.473, 20.211], [0.54, 4.757, 19.718], [5.736, 1.75, 23.86], [2.234, 9.812, 23.786], [5.853, 7.976, 16.291], [9.192, 8.78, 20.297], [3.978, 9.846, 21.833], [4.309, 9.355, 15.955], [1.255, 5.296, 10.214], [1.514, 1.511, 13.367], [9.162, 5.248, 13.0], [3.764, 4.317, 16.228], [3.293, 0.382, 14.787], [9.284, 9.737, 12.791], [5.71, 0.692, 19.942], [3.982, 8.021, 14.527], [2.997, 6.289, 12.735], [7.352, 4.976, 14.396], [2.073, 7.302, 14.138], [1.748, 9.214, 13.465], [7.59, 4.396, 16.414], [5.054, 1.327, 13.799], [7.253, 5.957, 17.779], [6.11, 7.181, 14.22], [3.976, 6.039, 17.903], [2.28, 5.983, 19.982], [0.484, 4.329, 16.311], [1.976, 8.598, 16.39], [7.421, 0.983, 18.144], [2.135, 3.041, 16.455]]}, "structure_after_r2SCAN": {"cell_angstrom": [10.5, 10.5, 29.0], "elements": "Si O O O O Si O Si O O O O O O O O Si O O O O Si Si O Si Si Si Si O O O O O O O O O Si O O O Si Si O O O Si O Si Si Si Si O O Si O O O O O O O Si Si O O Si Si O Si O O O O O O O Hf O O O O O O Hf Hf Hf Hf Hf Hf Hf O O Hf Hf Hf Hf Hf Hf Hf Hf Hf Hf O O O O O Hf O O O Hf O O Hf O O O O O O O O O O O O O Hf O O Hf O O O O O Hf O O O O O Zr O O Gd Zr O O O O O O Zr O Zr Zr O Gd O O Zr O O O", "tags": "00000110011001011111111110001000100000011011111001110100100101001111111022111212111212111222212111111221221221112122111222122212221122221112211211111111111111111111111", "positions_angstrom": [[9.438, 1.567, 7.276], [3.667, 6.087, 7.435], [10.252, 8.343, 5.655], [7.912, 2.169, 7.429], [0.241, 3.894, 8.557], [9.624, 8.18, 12.43], [3.645, 4.576, 10.9], [0.986, 3.529, 7.184], [6.335, 0.138, 7.19], [5.614, 4.899, 12.569], [5.904, 9.449, 10.276], [3.45, 8.221, 8.959], [4.907, 9.695, 5.298], [1.889, 2.532, 10.074], [9.073, 8.654, 8.155], [5.343, 5.412, 15.047], [2.088, 4.028, 10.786], [7.882, 0.673, 11.08], [1.284, 3.776, 12.183], [5.308, 7.188, 11.765], [0.254, 7.208, 13.184], [4.377, 5.694, 11.886], [9.289, 0.665, 11.912], [2.324, 5.555, 15.437], [10.262, 5.028, 9.637], [6.342, 1.71, 7.546], [2.511, 9.424, 8.368], [1.383, 8.343, 5.859], [8.282, 7.346, 12.91], [2.467, 2.821, 7.306], [5.47, 8.047, 7.239], [5.261, 2.635, 6.729], [6.685, 2.691, 13.752], [9.355, 0.16, 6.495], [1.267, 4.969, 6.51], [10.402, 2.577, 6.42], [9.43, 6.233, 8.895], [3.481, 10.419, 5.71], [10.253, 1.352, 8.67], [1.91, 10.438, 9.434], [5.427, 6.684, 9.426], [2.72, 5.62, 6.189], [1.977, 0.153, 14.103], [9.386, 4.641, 10.929], [6.077, 1.511, 9.216], [10.0, 8.652, 16.402], [0.58, 2.683, 13.169], [7.583, 8.795, 5.91], [6.082, 9.27, 6.375], [6.3, 0.559, 10.553], [6.061, 7.831, 10.441], [9.048, 7.692, 9.475], [2.229, 6.995, 5.425], [0.123, 0.678, 11.021], [9.071, 9.065, 6.566], [2.196, 9.582, 5.14], [0.814, 0.121, 15.228], [1.453, 8.596, 7.465], [3.56, 4.339, 5.522], [7.608, 7.589, 10.178], [3.37, 10.364, 7.351], [9.942, 8.1, 10.791], [4.518, 7.212, 8.248], [3.714, 2.834, 6.209], [10.684, 3.772, 14.324], [9.606, 2.025, 12.804], [0.833, 9.562, 16.454], [5.924, 4.135, 14.004], [4.431, 3.272, 14.38], [0.951, 1.205, 9.765], [5.36, 0.955, 11.817], [3.457, 1.497, 5.279], [0.761, 9.847, 21.739], [4.266, 2.073, 21.947], [0.681, 8.044, 18.527], [2.489, 0.659, 19.769], [4.255, 8.668, 18.032], [7.764, 0.601, 23.328], [5.926, 3.429, 20.089], [7.76, 9.847, 21.74], [9.392, 3.085, 16.54], [6.004, 5.993, 19.796], [2.518, 3.405, 20.068], [6.012, 7.008, 23.758], [7.77, 4.96, 19.721], [4.264, 0.599, 23.326], [9.332, 2.223, 18.443], [7.814, 9.985, 19.599], [2.544, 7.287, 18.374], [2.512, 8.438, 22.223], [9.513, 3.191, 22.243], [9.511, 4.565, 23.712], [2.514, 1.751, 23.763], [9.436, 7.215, 17.693], [6.013, 8.438, 22.223], [0.721, 9.77, 19.65], [2.573, 2.091, 18.357], [5.993, 2.166, 18.399], [6.034, 7.438, 18.234], [4.28, 4.836, 19.679], [4.267, 10.071, 19.609], [7.762, 5.857, 23.338], [4.262, 5.858, 23.337], [5.98, 8.676, 19.991], [9.512, 7.007, 23.758], [6.011, 9.812, 23.69], [5.927, 10.392, 14.92], [2.51, 4.565, 23.712], [6.014, 3.19, 22.244], [6.059, 3.346, 16.551], [1.254, 5.632, 17.849], [4.307, 0.888, 17.879], [0.762, 5.857, 23.336], [9.599, 5.735, 16.248], [4.261, 4.598, 21.758], [0.764, 0.601, 23.326], [9.665, 0.644, 19.627], [0.724, 3.12, 18.288], [7.85, 8.452, 18.245], [0.762, 4.599, 21.757], [6.012, 4.566, 23.712], [7.763, 4.6, 21.757], [2.612, 8.634, 20.028], [0.763, 2.076, 21.948], [9.516, 9.81, 23.691], [2.511, 7.007, 23.756], [7.736, 3.488, 18.39], [4.263, 7.321, 21.941], [0.762, 7.321, 21.94], [9.513, 8.436, 22.223], [1.031, 0.099, 17.734], [9.549, 5.903, 19.402], [2.515, 3.19, 22.243], [9.514, 1.75, 23.765], [7.762, 7.32, 21.94], [7.765, 2.075, 21.949], [4.161, 3.423, 18.2], [9.512, 3.458, 20.136], [0.815, 4.727, 19.649], [6.016, 1.75, 23.765], [2.514, 9.812, 23.692], [6.055, 7.994, 16.261], [9.462, 8.766, 20.203], [4.258, 9.846, 21.738], [4.497, 9.383, 15.933], [1.309, 5.322, 10.157], [1.686, 1.523, 13.287], [9.375, 5.261, 12.985], [3.996, 4.329, 16.173], [3.457, 0.4, 14.767], [9.394, 9.766, 12.767], [5.966, 0.685, 19.847], [4.173, 8.05, 14.496], [3.148, 6.244, 12.752], [7.545, 4.94, 14.355], [2.267, 7.339, 14.118], [1.986, 9.234, 13.361], [7.855, 4.383, 16.365], [5.224, 1.338, 13.776], [7.503, 5.964, 17.724], [6.294, 7.22, 14.176], [4.238, 6.022, 17.854], [2.562, 5.966, 19.93], [0.744, 4.304, 16.276], [2.187, 8.564, 16.279], [7.689, 0.984, 18.091], [2.395, 3.019, 16.413]]}, "run_times": ["melt and quench of 2 cells with the learned potential PET-MAD, 64 runs (167 atoms): 2,199 to 8,080 s each on 4 vCPUs (AMD EPYC, Intel Xeon).", "r²SCAN relaxation in VASP, 128 runs (167 atoms): 835 to 5,429 s each on 16 vCPUs (AMD EPYC, Intel Xeon).", "HSE06 single point in VASP, 4 runs (167 atoms): 1,705 to 3,071 s each on 16 vCPUs (AMD EPYC, Intel Xeon)."]}